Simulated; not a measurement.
{"formula": "HoAlGe", "space_group": "Cmcm", "property": "electric field gradients and quadrupole couplings", "method": {"name": "r²SCAN", "program": "our DFT code", "known_error": "In our tests on 74 crystals, 83 quadrupole couplings of various elements lay typically 10% from the measured ones, and within 25% four times in five, though small ones can be far off."}, "notes": ["The gradients are for atoms at rest. Vzz is the tensor's principal value of largest size. A coupling is the size of eQVzz/h, for the isotope's tabulated quadrupole moment Q (Stone, IAEA, INDC(NDS)-0833, 2021).", "In our tests on five metals of lanthanides with 4f in the core, each relaxed in both codes, our DFT code's and VASP's gradients at atoms other than the lanthanide and Pt differed by up to a quarter, and small ones and their asymmetries by more.", "Any hyperfine field from the 4f moments of Ho is left out.", "The remaining notes are on the crystal's structure and ground state.", "Ho is calculated as trivalent, with its 4f electrons held in the core, so their moment and levels are left out. Its PAW file is pslibrary's, regenerated with an added f projector that was set by agreement with VASP."], "caution": "Some of these results are doubtful; see the notes after them.", "structure": {"cell": {"a": 4.021, "b": 10.376, "c": 5.712}, "sites": [["Ho", "4c", 0, 0.3106, 0.25], ["Al", "4a", 0, 0, 0], ["Ge", "4c", 0, 0.6068, 0.25]], "relaxed_in": "r²SCAN", "starting_structure": "a calculated one from the Materials Project"}, "values": {"sites": {"Ho": {"Vzz_1e21_V_per_m2": null}, "Al": {"Vzz_1e21_V_per_m2": -2.16, "asymmetry": 0.28, "Vzz_axis": "at 84° to its shortest bond (to Ge)", "isotope": "27Al", "quadrupole_coupling_size_MHz": 7.67, "highest_NQR_line_MHz": 2.27}, "Ge": {"Vzz_1e21_V_per_m2": 6.24, "asymmetry": 0.41, "isotope": "73Ge", "quadrupole_coupling_size_MHz": 29.6, "highest_NQR_line_MHz": 4.86}}}, "ground_state": {"method": "r²SCAN", "program": "our DFT code", "energy_above_hull_meV_per_atom": 0, "magnetic_order_without_4f_moments": "none"}, "notes_on_the_results": {"notes": ["In 10²¹ V/m², Vzz comes out as +2.1 (asymmetry 0.27) at Ho. That isn't given as a value, since the 4f electrons are frozen as a round shell, which leaves out their own gradient.", "By Löwdin's projections, Al's p orbital along the axis of Vzz holds 0.87 electrons, and the two across it 0.62 each on average. These counts move charge from anions to cations, so they compare only between sites with like neighbours, and to about 0.03 electron. In our tests such counts followed large changes of a gradient, but not always those of about 10%.", "At Ge, a coarser mesh of k-points may change the gradient by up to a quarter, or by 0.04 × 10²¹ V/m² where it is small."]}, "run_times": {"this_property": ["Our DFT code, r²SCAN single point with electric field gradients (6 atoms, 3,200 k-points): 10 s on 16 vCPUs (AMD EPYC).", "Our DFT code, r²SCAN single point with electric field gradients (6 atoms, 1,512 k-points): 15 s on 4 vCPUs (AMD EPYC).", "Our DFT code, r²SCAN single point (6 atoms, 768 k-points): 17 s on 4 vCPUs (Intel Xeon).", "Together these used 4.8 vCPU-minutes."]}}